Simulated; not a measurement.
{"formula": "BaRuIn4", "space_group": "Pmma", "property": "relaxed structure and formation energy", "method": {"name": "r²SCAN", "program": "dft", "known_error": "On alloys and other crystals with few anions or none in our tests, it missed measured formation enthalpies by 0.05 eV per atom and volumes by 1.5% on average. Its competing phases and elements may have used any of our builds. Put on one zero, their energies agreed within 0.13 meV per atom in nine of ten, but about one magnetic run in fifty ended in another state."}, "notes": ["A learned potential took the relaxation's first steps, and DFT finished it. No distortion of lower symmetry was looked for, except any that an order of spins or orbitals brings, so the crystal may be unstable against one.", "The hull is built from a list of measured and predicted phases of these elements, in the same method. Most of those were relaxed by a learned potential and then loosely by DFT, which in a few left the potential's cell as it was.", "In our tests the cohesive energies of 22 transition metals missed by 0.4 eV per atom on average, and a compound carries its elements' errors in proportion.", "The states at the Fermi level are averaged over about 0.1 eV.", "A label such as In1 counts that element's sites, in the structure's order.", "The formation energy is relative to bcc Ba, hcp Ru and tetragonal In.", "Our list of phases has no other structure of this formula, so none was compared."], "values": {"formation_energy_eV_per_atom": -0.354, "energy_above_hull_meV_per_atom": 81, "cohesive_energy_eV_per_atom": 3.34, "band_gap_eV": 0.0, "states_at_fermi_level_per_eV_per_atom": 0.59, "unenhanced_sommerfeld_coefficient_mJ_per_K2_per_mol_of_atoms": 1.38, "density_g_per_cm3": 7.47, "volume_Å3_per_atom": 25.85, "magnetic_order": "none", "dimensions_of_bonding": 3, "is_polar": false, "nearest_neighbours_Å": {"Ru–In": 2.61, "Ba–Ru": 3.46}, "neighbours": {"Ba": "1 Ru at 3.46 Å and 12 In at 3.52 to 3.83 Å", "Ru": "8 In (2 at 2.61, 4 at 2.84 and 2 at 2.91 Å) and 1 Ba at 3.46 Å", "In1": "2 Ru at 2.61 Å (180° apart), 8 In (4 at 3.13 and 4 at 3.30 Å) and 2 Ba at 3.83 Å", "In2": "2 Ru at 2.91 Å, 8 In (4 at 3.13, 2 at 3.18 and 2 at 3.40 Å) and 2 Ba at 3.52 Å [distorted cuboctahedron]", "In3": "2 Ru at 2.84 Å, 6 In at 3.07 to 3.58 Å and 4 Ba (2 at 3.65 and 2 at 3.72 Å)"}, "lowest_mixture_of_other_formulas": [{"formula": "BaIn2", "space_group": "Imma", "share_of_atoms": 0.5, "formation_energy_eV_per_atom": -0.655, "structure_is_from": "the Materials Project"}, {"formula": "RuIn3", "space_group": "P4_2/mnm", "share_of_atoms": 0.444, "formation_energy_eV_per_atom": -0.243, "structure_is_from": "the Materials Project"}, {"formula": "Ru", "share_of_atoms": 0.056}], "energy_above_that_mixture_meV_per_atom": 81}, "structure": {"cell": {"a": 8.655, "b": 4.433, "c": 8.085}, "sites": [["Ba", "2e", 0.25, 0, 0.3905], ["Ru", "2e", 0.25, 0, 0.819], ["In", "2a", 0, 0, 0], ["In", "2f", 0.25, 0.5, 0.0519], ["In", "4j", 0.0724, 0.5, 0.7072]], "relaxed_in": "r²SCAN", "before_relaxation": {"source": "a calculated one from the Open Quantum Materials Database", "space_group": "Pmma", "cell": {"a": 8.716, "b": 4.45, "c": 8.045}, "sites": [["Ba", "2e", 0.25, 0, 0.3902], ["Ru", "2e", 0.25, 0, 0.8161], ["In", "2a", 0, 0, 0], ["In", "2f", 0.25, 0.5, 0.0522], ["In", "4j", 0.0704, 0.5, 0.7024]]}}, "notes_on_the_results": {"notes": ["No lower state came from starting with parallel or opposed spins."]}, "run_times": {"relaxation_and_ground_state": ["The learned potential PET-MAD, first guess at the structure, which DFT may not use (12 atoms): 13 s on 4 vCPUs (Intel Xeon).", "r²SCAN single point, 6 runs (12 atoms): from 10 s (120 k-points, light settings) to 31 s (108 k-points, spin-polarised, light settings) on 4 vCPUs (AMD EPYC), summing to 1.7 min.", "r²SCAN single point, 5 runs: from 7 s (12 atoms, 300 k-points) to 27 s (24 atoms, 54 k-points, spin-polarised, light settings) on 16 vCPUs, summing to 88 s.", "r²SCAN relaxation (12 atoms, 144 k-points, 6 steps): 14 s on 16 vCPUs (AMD EPYC).", "r²SCAN single point with band energies (12 atoms, 160 k-points, bands at 156 k-points): 14 s on 16 vCPUs (AMD EPYC).", "Together these used 39 vCPU-minutes."]}}